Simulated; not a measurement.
{"formula": "CaMg2Ge", "space_group": "P4/nmm", "property": "optical response and colour of a metal", "method": {"name": "r²SCAN", "program": "dft", "known_error": "In our tests on 21 metals, its reflectance near 633 nm missed the measured one by 4 percentage points in the median, but by 19 to 28 in copper, TiN and AuAl₂, and in an earlier test by 38 in VN."}, "notes": ["The spectrum is that of independent particles, without local fields or spin–orbit coupling. The free electrons' damping isn't calculated, but taken as 0.1 eV. The transitions between bands are smeared by 0.1 eV, and their lifetimes, which would smooth peaks and dips, are left out.", "A reflectance is a flat surface's at normal incidence, and the colour is that of its mirror reflection in daylight. They and ε are means over polarisations. The film is free-standing and has that mean ε, and the sunlight is AM1.5G. The sphere is far smaller than the wavelength, and a value for a range is a mean over photon energy. The dip is the lowest clear local minimum from 390 to 750 nm, and its place is only rough.", "The lowest plasmon is taken as the first energy at which ε₁ rises through zero with an ε₂ under 2, or under 5 if that zero is sharp. The strongest peak of energy loss can lie far higher. Over 8 eV ε₁ often grazes zero, so the plasmon can be many eV wide, and another zero could have counted. Its energy hasn't been tested against measurement."], "values": {"unscreened_plasma_energy_of_free_electrons_eV": 3.23, "least_unscreened_plasma_energy_over_polarisations_eV": 0.91, "polarisation_of_plasmon_and_onset": "across c", "lowest_plasmon_eV": 12.29, "interband_onset_eV": null, "reflectance_percent": {"450 nm": 56, "550 nm": 59, "633 nm": 44, "650 nm": 42}, "permittivity_at_633_nm": {"ε1": 12, "ε2": 22}, "dip_in_reflectance": {"wavelength_nm": 680, "reflectance_percent": 41}, "interband_ε2": {"0.5 eV": 21, "0.75 eV": 14, "1 eV": 10, "1.25 eV": 17, "1.5 eV": 19, "2 eV": 24, "3 eV": 9.9, "5 eV": 4.4}, "colour_CIELAB": {"L*": 80, "a*": -9, "b*": 0, "C*": 9}, "sunlight_absorbed_by_an_opaque_piece_percent": 47, "daylight_through_a_10_nm_film_percent": 16, "width_of_hyperbolic_range_eV": 0.13, "absorption_of_a_small_sphere_in_water_um2_per_um3": {"400 to 700 nm": 13, "700 to 1350 nm": 7.4}, "mean_interband_ε2_from_800_to_2500_nm": 16}, "structure": {"origin_choice": 2, "cell": {"a": 4.312, "c": 10.433}, "sites": [["Ca", "2c", 0.25, 0.25, 0.2497], ["Mg", "2a", 0.75, 0.25, 0], ["Mg", "2c", 0.25, 0.25, 0.5688], ["Ge", "2c", 0.25, 0.25, 0.8357]], "relaxed_in": "r²SCAN", "starting_structure": "a calculated one from the Alexandria database"}, "ground_state": {"method": "r²SCAN", "program": "dft", "energy_above_hull_meV_per_atom": 94, "magnetic_order": "none"}, "notes_on_the_results": {"notes": ["The free electrons' plasma energy is 3.23 eV (3.9 across c and 0.9 along c). The plasmon is given for light polarised across c, where the crystal conducts best. That polarisation's ε₁ first rises through zero at 1.09 eV, but with an ε₂ of 11 that is too damped to count as a plasmon. The lowest zero that is sharp, or has little loss, is the plasmon at 12.29 eV.", "Up to 8 eV, the mean ε₂ of the transitions between bands has local peaks of 20 at 0.6 eV and 34 at 2.2 eV. For light polarised across c, the ε₂ of the transitions between bands is already over 1 at 0.3 eV, the lowest energy that is looked at, so no onset is given. A clear window, in which it stays under 1 just above the plasmon, is looked for only where the plasmon lies under 5 eV.", "At 633 nm, by axis, ε is 9.3 + 8.3i across c and 18 + 51i along c. Depending on the polarisation, it reflects 34% across c and 64% along c, a contrast of 30 points.", "Between 0.5 and 5 eV, a small sphere of it in water absorbs with its most prominent peak at 1.67 eV, where its cross-section for each volume is 11 μm² per μm³ and ε is 1.6 + 9.3i for the polarisation that absorbs most. By 5 eV that cross-section has risen further, to 124. The sphere's plasmon needs ε₁ near −3.5 and a small ε₂.", "From 0.3 eV, the lowest energy that is looked at, to 0.43 eV the crystal is hyperbolic: ε₁ is negative for one polarisation and positive for another, and in both larger in size than ε₂. The loss matters least at 0.30 eV, where ε is −112 + 60i across c and 25 + 4.2i along c. Its upper end is set by the negative ε₁, and just beyond it ε is −43 + 43i across c."]}, "run_times": {"this_property": ["r²SCAN single point with independent-particle optics (8 atoms, 294 k-points, 147-point k-mesh for the optics, 111 bands, k·p interpolation between the k-points): 58 s on 4 vCPUs (Intel Xeon)."]}}